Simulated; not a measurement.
{"formula": "V2GeC", "space_group": "P6_3/mmc", "property": "the elastic constants, and the bulk, shear and Young's moduli", "method": {"name": "small strains, starting from the crystal as relaxed in optB86b-vdW", "program": "VASP 6.6.1", "run_in": "optB86b-vdW", "as_run": ["VASP strained the relaxed crystal, in optB86b-vdW."], "in_general": "The cell is strained slightly along each independent direction, its atoms are relaxed, and the elastic constants are read from the stresses, in the ground state's own method and magnetic order. The moduli are Hill's means for a dense polycrystal at 0 K. They say how a perfect crystal gives at first, and nothing of when it yields or breaks. Our DFT code, VASP or ABINIT gives the forces and stresses, and our own scripts fit the constants to them. Outside our DFT code they also relax the atoms, and they correct VASP's stress for its cutoff."}, "notes": ["VASP strained the relaxed crystal, in optB86b-vdW."], "values": {"bulk_modulus_in_GPa": 189, "shear_modulus_in_GPa": 105, "Young's_modulus_in_GPa": 266}, "structure": {"cell": {"a": 2.993, "c": 12.097}, "sites": [["V", "4f", "1/3", "2/3", 0.5884], ["Ge", "2c", "1/3", "2/3", 0.25], ["C", "2a", 0, 0, 0]], "relaxed_in": "optB86b-vdW", "starting_structure": "a calculated one from the Materials Project"}, "notes_on_the_results": {"notes": ["Elastic constants in GPa (atoms relaxed under strains of about 2%, x along a and y in the plane of a and b): C₁₁ = 297, C₁₂ = 128, C₁₃ = 140, C₃₃ = 288, C₄₄ = 155.", "A polycrystal, by Hill's mean: bulk modulus 189 GPa, shear modulus 105 GPa, Young's modulus 266 GPa, Poisson's ratio 0.27."]}, "run_times": {"this_calculation": ["The learned potential PET-OMat, finite-difference Hessian to precondition DFT's relaxation, 4 runs (8 atoms): 8 s each on 4 vCPUs (Intel Xeon), summing to 32 s.", "VASP, optB86b-vdW relaxation in a fixed cell for the elastic constants, 4 runs (8 atoms, 3,174 k-points, 3 steps): 9.0 to 46 min each on 16 vCPUs (AMD EPYC), summing to 1.7 h.", "Together these used 28 vCPU-hours."]}}